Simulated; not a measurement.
{"title": "On fluorinated anatase TiO₂(101), with 10.3 F per nm², one Ti atom takes 1 CH₃ in exchange for the surface's halide", "sort": "ligand exchange", "process": "A model of a step in thermal atomic layer etching. Materials and reagents are varied systematically, so this pair needn't be a known or workable etch.", "surface": "fluorinated anatase TiO₂(101), with 10.3 F per nm². The reacting atom is one of the top Ti atoms, chosen for its bonds to F. It starts with 4 O and 2 F as neighbours, of which 1 F is terminal.", "notation": "Each energy is that of its equation's right side less the left, so it's negative where energy is released. What isn't in square brackets is a gas.", "series": [{"series": "On fluorides and fluorinated surfaces, a metal atom takes 1 CH₃ in exchange for the surface's halide", "what_changes": "the surface", "here": "fluorinated anatase TiO₂(101), with 10.3 F per nm²"}, {"series": "On fluorinated anatase TiO₂(101), with 10.3 F per nm², one Ti atom takes 1 of an anionic ligand in exchange for the surface's halide", "what_changes": "the ligand", "here": "CH₃"}, {"series": "On fluorinated anatase TiO₂(101), with 10.3 F per nm², one Ti atom takes one CH₃ after another", "what_changes": "their number", "here": 1}], "method": {"slab": "The slab was cut from the bulk crystal, with 4 corrugated layers, of which the lowest is held. Some of the top layer's O were each exchanged for two F, at places that were sought with the learned potential PET-MAD and ranked in r²SCAN+rVV10. Its back has the same ending, which is held too. For this record DFT relaxed all but the 42 held atoms of the slab's 156 (Ti₄₈O₈₄F₂₄), in a periodic cell of 11.33 by 10.25 Å at 90° (1.16 nm²) that is 35 Å high.", "dft": "Plane-wave PAW DFT in our DFT code, with a cutoff of 570 eV (around which the plane waves fade out), a 2×2 mesh of k-points shifted from Γ by 0.5 and 0.5 of a step, Gaussian smearing of 0.02 eV and a dipole correction. Each gas is one molecule in a box, at the same cutoff. Structures were converged on r²SCAN+rVV10's own forces, to 0.03 eV/Å unless a doubt says otherwise, by our optimiser, in which a learned potential only chooses the next point. Each energy is then a single point with a search for lower electronic states, magnetic ones included. The values in HSE06-D3(BJ), rev-vdW-DF2, RPBE and ωB97M-V are such single points on r²SCAN+rVV10's structures, and not those methods' own minima or saddles. RPBE has no dispersion term, so can put a state that dispersion binds, as it does a large adsorbed molecule, far too high.", "search": "Each changed surface was searched with the potential PET-MAD-S 1.6, learned from r²SCAN without spin, with D3(BJ) added, in 144 to 576 relaxations from random starts, short hot dynamics, ligands placed anew and hops of anions. Only forms in which every ligand is whole and bonded to the reacting atom, and no other metal atom has moved by over 1.6 Å, were counted. Those counts include a deeper search, from new starts and with more moves of anions, for the surface without its Ti atom and 4 F. The vacancy was also searched without the limit on moves, which found nothing over 0.1 eV below the given form. More starts were then made from these states' forms and their relatives' (with other ligands, or more or fewer, on this slab or a like one), and most were first relaxed and ranked with a second learned potential. Such a start led DFT to the given form of [the surface without its Ti atom and 4 F]. This record's counts and times leave out that ranking, and the starts that weren't kept. Molecules' shapes and spins were searched with the learned potential OrbMol-v2. DFT relaxed the lowest one or few of each, and its own lowest is given. A lower form may exist."}, "known_errors": ["This sort missed our check against the temperatures at which chlorosilanes and TiCl₄ begin to etch fluoride powders, which tests only an order. Over 17 cases, the energy of an atom's whole removal from one flat face in r²SCAN+rVV10 put 28 of 38 like pairs (74%) in the measured order, where the mark was 75% and chance gives 50%. Those cases rest on seven slabs, and no other ligand or sort of surface was tested.", "A search with twice the effort and another seed led DFT to a form of one of the changed surfaces over 0.1 eV lower in 11 of 46 repeated cases (by up to 1.33 eV). Those repeats were made without any deeper search. On halides, slabs with 1.5 to 2.1 times the atoms changed 12 cases' energies by 0.076 eV on average (2.1% of their mean size), and by at most 0.22. VASP, on the same structures and where it found the same total moments, changed 26 cases' energies by 0.035 eV on average (1.3% of their mean size), and by at most 0.18. A finer k-mesh changed 24 cases' energies by 0.007 eV on average (0.2% of their mean size), and by at most 0.08.", "With two or more ligands on the atom, one search alone can miss a far lower form. ", "Molecules and crystals passed our check of the changes between like cases, against measured or tabulated enthalpies, which include the vibrations that these energies lack. r²SCAN+rVV10's mean errors, with their shares of the enthalpies' mean size, were 0.17 eV (5%) for 19 sublimations of halides, 0.10 eV (9%) for 13 gaseous dimers and adducts, 0.31 eV (33%) for 9 gas reactions that each exchange two to four F for Cl (half of it from InF₃ alone) and 0.33 eV (35%) for 4 reactions that form gaseous acetylacetonates. In the first two groups its values mostly lie above the enthalpies. On r²SCAN+rVV10's structures the four shares were 4, 8, 50 and 52% in HSE06-D3(BJ); 11, 10, 39 and 46% in rev-vdW-DF2; 43, 42, 41 and 53% in RPBE; 4, 5, 35 and 24% in ωB97M-V.", "Energies are electronic ones, extrapolated to no smearing, with no zero-point, thermal or entropy terms and no spin–orbit coupling. They hold for this slab and coverage, and the slab's size wasn't varied for this case.", "These are differences between minima. No barrier was calculated, nor any decomposition of the ligands, and each gas is the one written molecule, though some would condense or form larger ones."], "values": [{"quantity": "energy to take up the last ligand from its acid", "definition": "[the starting surface] + CH₄ → [the surface with 1 CH₃ on its Ti atom and 1 F fewer] + HF", "eV": {"r²SCAN+rVV10": 2.01, "HSE06-D3(BJ)": 1.76, "rev-vdW-DF2": 1.96, "RPBE": 2.1, "ωB97M-V": 1.8}, "agreement": "The 4 methods with dispersion agree on the sign, and span 0.25 eV, or 12% of r²SCAN+rVV10's value. RPBE, without dispersion, has the same sign as r²SCAN+rVV10."}, {"quantity": "energy for the atom to leave with its ligands", "definition": "[the surface with 1 CH₃ on its Ti atom and 1 F fewer] → [the surface without its Ti atom and 4 F] + TiF₃(CH₃)", "eV": {"r²SCAN+rVV10": 3.6, "HSE06-D3(BJ)": 3.72, "rev-vdW-DF2": 2.88, "RPBE": 1.08, "ωB97M-V": 3.64}, "agreement": "The 4 methods with dispersion agree on the sign, and span 0.84 eV, or 23% of r²SCAN+rVV10's value. RPBE, without dispersion, has the same sign as r²SCAN+rVV10."}, {"quantity": "energy for the atom to leave as its plain halide", "definition": "[the starting surface] → [the surface without its Ti atom and 4 F] + TiF₄", "eV": {"r²SCAN+rVV10": 3.5, "HSE06-D3(BJ)": 3.53, "rev-vdW-DF2": 2.78, "RPBE": 1.11, "ωB97M-V": 3.47}, "agreement": "The 4 methods with dispersion agree on the sign, and span 0.75 eV, or 21% of r²SCAN+rVV10's value. RPBE, without dispersion, has the same sign as r²SCAN+rVV10."}, {"quantity": "energy of the whole removal from this site", "definition": "[the starting surface] + CH₄ → [the surface without its Ti atom and 4 F] + TiF₃(CH₃) + HF", "eV": {"r²SCAN+rVV10": 5.61, "HSE06-D3(BJ)": 5.48, "rev-vdW-DF2": 4.85, "RPBE": 3.18, "ωB97M-V": 5.44}, "agreement": "The 4 methods with dispersion agree on the sign, and span 0.76 eV, or 14% of r²SCAN+rVV10's value. RPBE, without dispersion, has the same sign as r²SCAN+rVV10."}, {"quantity": "energy to take up the last ligand from another reagent", "definition": "[the starting surface] + Al(CH₃)₃ → [the surface with 1 CH₃ on its Ti atom and 1 F fewer] + AlF(CH₃)₂", "eV": {"r²SCAN+rVV10": -0.16, "HSE06-D3(BJ)": -0.28, "rev-vdW-DF2": -0.14, "RPBE": 0.04, "ωB97M-V": -0.32}, "agreement": "The 4 methods with dispersion agree on the sign, and span 0.18 eV, or 112% of r²SCAN+rVV10's value. RPBE, without dispersion, has the opposite sign to r²SCAN+rVV10."}, {"quantity": "energy of the whole removal from this site by that reagent", "definition": "[the starting surface] + Al(CH₃)₃ → [the surface without its Ti atom and 4 F] + TiF₃(CH₃) + AlF(CH₃)₂", "eV": {"r²SCAN+rVV10": 3.44, "HSE06-D3(BJ)": 3.44, "rev-vdW-DF2": 2.74, "RPBE": 1.12, "ωB97M-V": 3.33}, "agreement": "The 4 methods with dispersion agree on the sign, and span 0.70 eV, or 20% of r²SCAN+rVV10's value. RPBE, without dispersion, has the same sign as r²SCAN+rVV10."}], "notes": ["In the search for the surface with 1 CH₃ on its Ti atom and 1 F fewer, the learned potential met a form 0.11 eV below its own lowest, in which a ligand broke up or bonded to another atom than a metal's, and which DFT didn't calculate. That form was passed over, so the state may be metastable.", "Around the vacancy, 1 of the surface's own O has changed site. That state's energy includes this, on which the methods can differ much."], "states": {"about": "All of these are r²SCAN+rVV10's, unless a key names another method. An atom's number is its place in the cell, and a bonded neighbour is any atom within about 1.3 times the sum of the covalent radii. A slab's gap and edges are those of the whole thin slab at its k-points, surface states and underside included, so they aren't the material's own. Those points omit Γ, so they can overstate even the slab's gap, and serve only to compare states. Where a molecule has no bound empty level, its LUMO is a state of its box. The dipole is the whole cell's, and is positive where its positive end is on top. Numbers differ from state to state. Positions are those of the reacting atom, its ligands and their bonded neighbours, or of the atoms around a vacancy, with the vacuum along +z.", "each": [{"state": "the starting surface", "formula": "Ti₄₈O₈₄F₂₄", "bonded_neighbours_Å": {"Ti144": "F156 1.75, F150 1.99, O138 1.93, O137 1.93, O131 1.97, O118 2.07"}, "bonds_that_tie_it_to_the_surface_Å": {"Ti144": [1.93, 1.93, 1.97, 1.99, 2.07]}, "bader_charges_e": {"Ti144": 2.42}, "gap_eV": {"r²SCAN+rVV10": 2.98, "HSE06-D3(BJ)": 4.13}, "band_edges_from_the_vacuum_eV": {"r²SCAN+rVV10": {"highest_filled": -9.61, "lowest_empty": -6.63}, "HSE06-D3(BJ)": {"highest_filled": -10.48, "lowest_empty": -6.35}}, "dipole_e_Å": -0.02, "positions_Å": "O118 7.54 7.32 17.61; O131 7.54 4.38 18.50; O137 9.43 5.88 19.04; O138 5.65 5.88 19.03; Ti144 7.54 6.17 19.33; F150 7.54 8.07 19.91; F156 7.54 5.75 21.02"}, {"state": "the surface with 1 CH₃ on its Ti atom and 1 F fewer", "formula": "Ti₄₈CH₃O₈₄F₂₃", "bonded_neighbours_Å": {"Ti144": "O138 1.93, O137 1.93, O131 1.96, O118 2.10, F150 2.04, C156 2.05"}, "bonds_that_tie_it_to_the_surface_Å": {"Ti144": [1.93, 1.93, 1.96, 2.04, 2.1]}, "ligands'_bonds_to_metal_atoms_Å": ["CH₃: C156–Ti144 2.05"], "rise_from_its_starting_place_Å": -0.02, "bader_charges_e": {"Ti144": 2.25, "C156": -0.41, "sum over the ligands": -0.29}, "gap_eV": {"r²SCAN+rVV10": 1.64, "HSE06-D3(BJ)": 2.7}, "band_edges_from_the_vacuum_eV": {"r²SCAN+rVV10": {"highest_filled": -7.95, "lowest_empty": -6.31}, "HSE06-D3(BJ)": {"highest_filled": -8.69, "lowest_empty": -6.0}}, "dipole_e_Å": 0.19, "positions_Å": "O118 7.54 7.35 17.59; O131 7.54 4.33 18.54; O137 9.43 5.86 19.05; O138 5.65 5.86 19.05; Ti144 7.54 6.14 19.31; F150 7.54 8.09 19.89; C156 7.54 5.82 21.33; H157 6.65 6.27 21.77; H158 7.54 4.74 21.47; H159 8.44 6.26 21.77"}, {"state": "CH₄", "formula": "CH₄", "bonded_neighbours_Å": {"H1": "C2 1.09"}, "bader_charges_e": {"H1": -0.01, "C2": 0.02}}, {"state": "HF", "formula": "HF", "bonded_neighbours_Å": {"H1": "F2 0.92"}, "bader_charges_e": {"H1": 0.72, "F2": -0.72}}, {"state": "the surface without its Ti atom and 4 F", "formula": "Ti₄₇O₈₄F₂₀", "other_starts_relaxed_by_dft_lie_higher_by_eV": [0.09, 0.11, 0.27], "bonded_neighbours_Å": {"F151": "Ti123 1.98, Ti141 2.00", "O138": "Ti121 1.79, Ti140 1.85", "O118": "Ti124 1.79, Ti108 1.86", "O131": "Ti123 1.77, Ti121 1.84", "Ti123": "O131 1.77, O111 1.88, O115 1.97, O130 2.08, F151 1.98, F147 1.98", "Ti124": "O114 1.78, O118 1.79, O129 1.93, O127 1.93, O135 2.14", "Ti140": "O120 1.80, O137 1.84, O138 1.85, O134 1.94, O128 2.07", "Ti141": "F148 1.76, F151 2.00, F144 2.04, O134 1.86, O130 1.89, O117 2.06"}, "gap_eV": {"r²SCAN+rVV10": 2.94, "HSE06-D3(BJ)": 4.1}, "dipole_e_Å": 0.5, "positions_Å": "O118 18.85 7.41 17.59; Ti123 9.31 3.95 18.30; Ti124 18.87 9.12 18.12; O131 7.54 3.99 18.49; O138 16.89 5.73 19.19; Ti140 15.12 6.24 19.05; Ti141 11.41 6.06 19.31; F151 9.44 5.80 19.01"}, {"state": "TiF₃(CH₃)", "formula": "TiCH₃F₃", "bonded_neighbours_Å": {"Ti1": "F3 1.76, F4 1.76, F2 1.76, C5 2.04"}, "bader_charges_e": {"Ti1": 2.27, "F2": -0.63, "F3": -0.63, "F4": -0.63, "C5": -0.45}, "homo_lumo_gap_eV": {"r²SCAN+rVV10": 4.29, "HSE06-D3(BJ)": 5.65}, "positions_Å": "Ti1 8.84 8.25 8.05; F2 8.93 9.39 9.38; F3 9.26 6.61 8.53; F4 9.73 8.78 6.63; C5 6.88 8.18 7.49; H6 6.56 9.18 7.18; H7 6.76 7.48 6.67; H8 6.27 7.86 8.35"}, {"state": "TiF₄", "formula": "TiF₄", "bonded_neighbours_Å": {"Ti1": "F4 1.75, F5 1.75, F3 1.75, F2 1.75"}, "bader_charges_e": {"Ti1": 2.42, "F5": -0.61}}, {"state": "Al(CH₃)₃", "formula": "AlC₃H₉", "bonded_neighbours_Å": {"Al1": "C2 1.95, C10 1.95, C6 1.95"}, "bader_charges_e": {"Al1": 2.35, "C10": -0.75}}, {"state": "AlF(CH₃)₂", "formula": "AlC₂H₆F", "bonded_neighbours_Å": {"Al1": "F2 1.66, C3 1.94, C7 1.94"}, "bader_charges_e": {"Al1": 2.41, "F2": -0.89, "C7": -0.77}}]}, "run_times": ["r²SCAN+rVV10 relaxation in our DFT code, with the learned potential PET-MAD choosing the steps, 10 runs (151 to 159 atoms): 128 to 523 s each on 16 vCPUs (AMD EPYC, AMD EPYC 9755, Intel Xeon).", "r²SCAN+rVV10 single point in our DFT code, with a search for lower electronic states, 10 runs (151 to 159 atoms): 358 to 1,164 s each on 16 vCPUs (AMD EPYC, AMD EPYC 9755, Intel Xeon).", "search for low forms with the learned potential PET-MAD and D3(BJ), 5 runs (151 to 159 atoms): 1,476 to 4,584 s each on 16 vCPUs (AMD EPYC, Intel Xeon).", "search for low forms with the learned potential PET-MAD and D3(BJ) (156 atoms): 3,564 s on 32 vCPUs (AMD EPYC).", "rev-vdW-DF2 single point in our DFT code, with a search for lower electronic states, 4 runs (151 to 159 atoms): 239 to 424 s each on 16 vCPUs (AMD EPYC, AMD EPYC 9755, Intel Xeon).", "RPBE single point in our DFT code, with a search for lower electronic states, 4 runs (151 to 159 atoms): 227 to 353 s each on 16 vCPUs (AMD EPYC, AMD EPYC 9755).", "HSE06-D3(BJ) single point in our DFT code, with a search for lower electronic states, 2 runs (156 to 159 atoms): 48 to 53 s each on one H200.", "ωB97M-V single point in our DFT code, with a search for lower electronic states, 2 runs (156 to 159 atoms): 125 to 174 s each on one H200.", "search for a molecule's low forms with the learned potential OrbMol-v2, 6 runs (2 to 13 atoms): 12 to 19 s each on 8 vCPUs (AMD EPYC, Intel Xeon).", "r²SCAN+rVV10 relaxation of a molecule in our DFT code, with the learned potential OrbMol-v2 choosing the steps, 6 runs (2 to 13 atoms): 12 to 35 s each on 16 vCPUs (AMD EPYC).", "r²SCAN+rVV10 single point of a molecule in our DFT code, with a search for lower electronic states, 6 runs (2 to 13 atoms): 32 to 89 s each on 8 vCPUs (AMD EPYC).", "rev-vdW-DF2 single point of a molecule in our DFT code, with a search for lower electronic states, 6 runs (2 to 13 atoms): 18 to 40 s each on 8 vCPUs (AMD EPYC).", "RPBE single point of a molecule in our DFT code, with a search for lower electronic states, 6 runs (2 to 13 atoms): 9 to 23 s each on 8 vCPUs (AMD EPYC).", "HSE06-D3(BJ) single point of a molecule in our DFT code, with a search for lower electronic states, 4 runs (2 to 13 atoms): 19 to 41 s each on 8 vCPUs (AMD EPYC).", "ωB97M-V single point of a molecule in our DFT code, with a search for lower electronic states, 2 runs (2 to 5 atoms): 66 to 72 s each on 8 vCPUs (AMD EPYC).", "HSE06-D3(BJ) single point in our DFT code, with a search for lower electronic states, 2 runs (151 atoms): 55 s each on one H100.", "ωB97M-V single point in our DFT code, with a search for lower electronic states, 2 runs (151 atoms): 136 to 137 s each on one H100.", "HSE06-D3(BJ) single point of a molecule in our DFT code, with a search for lower electronic states (8 atoms): 43 s on 16 vCPUs (AMD EPYC).", "ωB97M-V single point of a molecule in our DFT code, with a search for lower electronic states (8 atoms): 138 s on 16 vCPUs (AMD EPYC).", "HSE06-D3(BJ) single point of a molecule in our DFT code, with a search for lower electronic states (5 atoms): 11 s on one H200.", "ωB97M-V single point of a molecule in our DFT code, with a search for lower electronic states, 3 runs (5 to 13 atoms): 10 to 19 s each on one H200.", "a run of our DFT code that needed more memory, 2 runs (10 to 13 atoms): 31 to 49 s each on 8 vCPUs (AMD EPYC)."]}